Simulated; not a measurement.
{"formula": "Ba3SrZn2W2O12", "space_group": "R3m", "property": "Pockels effect", "method": {"name": "r²SCAN perturbation theory for χ⁽²⁾, the Raman tensors, the Born charges and the vibrations at Γ, in a clamped cell at 0 K and at low optical frequency", "program": "The DFT code, with our own scripts for combining those by Veithen, Gonze and Ghosez's formula", "known_error": "In our tests on ten bulk crystals with gaps over 1.5 eV in r²SCAN, a main entry was typically 16% from the measured one and 0.6 to 1.3 times it, but three or four times off against films of AlN and GaN, and other entries were rougher."}, "notes": ["r is in Voigt's notation, with x along a and z along c. Symmetry gives the entries that aren't listed, and all change sign in the inverted crystal.", "Each largest value is over all polarisations of the light and directions of the field. The field's sense, which isn't given, is the one that makes r positive, and its parts' signs follow that.", "A field E changes the refractive index n by −n³rE/2.", "r²SCAN can make the gap of an oxide of Zn far too narrow and the electrons' response too large, as in our tests it made ZnO's d₃₃ three times what Zu et al. (arXiv:2304.14532) measured.", "The values leave out spin–orbit coupling.", "The remaining notes are on the crystal's structure and ground state.", "In a wide-gap oxide of Ti, V, Nb, Ta, Mo or W, the gap in r²SCAN is typically 0 to 15% below the measured edge of absorption, by our tests."], "values": {"largest_r_pm_per_V": 0.92, "largest_n3r_pm_per_V": 8.88, "largest_n3r_over_the_permittivity_along_the_field_pm_per_V": 0.25, "of_the_largest_r": {"light_polarised": "at θ = 63° from z and φ = −30° from x", "field": "at θ = 81° from z and φ = −30° from x", "electrons_part_pm_per_V": -0.04, "ions_part_pm_per_V": 0.96, "clamped_permittivity_along_the_field": 36.1, "vibrations_that_give_most": [{"frequency_cm-1": 110, "part_pm_per_V": 1.04, "kinetic_energy": "63% on Ba and 14% on O"}, {"frequency_cm-1": 129, "part_pm_per_V": -0.7, "kinetic_energy": "74% on Ba, 12% on W and 10% on O"}, {"frequency_cm-1": 76, "part_pm_per_V": 0.63, "kinetic_energy": "60% on O and 36% on Sr"}]}, "r_pm_per_V": {"r22": 0.6, "r33": -0.55, "r51": 0.53, "r13": 0.34}, "electrons_parts_pm_per_V": {"r22": -0.04, "r33": 0.05, "r51": -0.01, "r13": -0.01}, "ions_parts_pm_per_V": {"r22": 0.64, "r33": -0.6, "r51": 0.55, "r13": 0.35}, "refractive_indices_for_light_polarised": {"across c": 2.126, "along c": 2.125}}, "structure": {"cell": {"a": 5.716, "c": 27.984}, "sites": [["Ba", "3a", 0, 0, 0], ["Ba", "3a", 0, 0, 0.2499], ["Ba", "3a", 0, 0, 0.4997], ["Sr", "3a", 0, 0, 0.7498], ["Zn", "3a", 0, 0, 0.1246], ["Zn", "3a", 0, 0, 0.6251], ["W", "3a", 0, 0, 0.3756], ["W", "3a", 0, 0, 0.8739], ["O", "9b", 0.1576, 0.8424, 0.8339], ["O", "9b", 0.1599, 0.8401, 0.3362], ["O", "9b", 0.1745, 0.8255, 0.0816], ["O", "9b", 0.1748, 0.8252, 0.5806]], "relaxed_in": "r²SCAN", "starting_structure": "a calculated one from the Materials Project"}, "ground_state": {"method": "r²SCAN", "program": "dft", "energy_above_hull_meV_per_atom": 6, "magnetic_order": "none"}, "notes_on_the_results": {"notes": ["The electrons' response keeps r²SCAN's own gap, which is about 3.5 eV on its k-mesh, though a mesh can miss the band edges. The cell is clamped, as above its acoustic resonances, so the part that a piezoelectric strain adds is left out.", "An assumed error of 0.06 eV/Å² in the force constants could change the largest r by about 0.14 pm/V.", "The product n³r is largest for about the same light and field as r.", "The ratio of n³r to the clamped permittivity along the field is largest for about the same light and field as r."]}, "run_times": {"this_property": ["r²SCAN DFPT Raman tensors and χ⁽²⁾ with their ground state (20 atoms, 3×3×3 k-mesh, 4×4×4 k-mesh for the density and further k-points of its own for the field's response): 3.6 min on 16 vCPUs (Intel Xeon).", "r²SCAN DFPT Γ-point phonons, permittivity and Born charges with their ground state (20 atoms, 32 k-points, further k-points of its own for the field's response): 41 s on 16 vCPUs (AMD EPYC).", "Together these used 68 vCPU-minutes."]}}